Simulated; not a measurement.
{"formula": "Sr5Al2As6", "space_group": "Pbam", "property": "electronic permittivity and Born charges", "method": {"name": "HSE06 perturbation theory, with the ions held, on the structure from r²SCAN+rVV10", "program": "dft", "known_error": "In our tests of HSE06 on 19 crystals without moments, the electronic permittivity was typically 2% from the measured one, and at worst 35% too low."}, "notes": ["The structure's stability wasn't tested in HSE06."], "caution": "Some of these results are doubtful; see the notes after them.", "structure": {"cell": {"a": 11.975, "b": 13.699, "c": 4.267}, "sites": [["Sr", "2a", 0, 0, 0], ["Sr", "4g", 0.0879, 0.2535, 0], ["Sr", "4g", 0.1747, 0.5118, 0], ["Al", "4h", 0.1741, 0.7094, 0.5], ["As", "4g", 0.1607, 0.8096, 0], ["As", "4h", 0.0097, 0.4085, 0.5], ["As", "4h", 0.1613, 0.1005, 0.5]], "relaxed_in": "r²SCAN+rVV10", "starting_structure": "a calculated one from the Alexandria database"}, "values": {"electronic_permittivity": null, "refractive_index": null, "principal_refractive_indices": null, "birefringence": null, "reflectance_below_the_gap": null, "electronic_polarisability_Å3_per_formula_unit": null, "electronic_permittivity_tensor": null, "born_charges_e": null}, "ground_state": {"method": "r²SCAN+rVV10", "program": "dft", "energy_above_hull_meV_per_atom": 19, "magnetic_order": "none"}, "notes_on_the_results": {"notes": ["The numbers that follow are only as calculated, and are too unsure to count as results. The response to a field didn't converge with the k-points of our usual mesh, and no finer one was run.", "Electronic permittivity ε∞, with the ions held: 7.89 along a, 8.41 along b and 8.13 along c, with a mean of 8.14. Well below the gap and above the vibrations, the mean gives a refractive index of 2.854, and the birefringence is 0.092.", "Born charges in e, as means over directions, with their range over an element's sites: Sr +2.21 to +2.72, Al +2.09, As −3.08 to −2.13.", "Where the gap without exact exchange is narrow or closed, as it is here, HSE06's electronic permittivity can be far off.", "The remaining notes are on the crystal's structure and ground state.", "In r²SCAN+rVV10, a gap as narrow as this crystal's is often half the real one, or less."]}, "run_times": {"this_property": ["HSE06 single point (26 atoms, 12 k-points): 69 s on 16 vCPUs (Intel Xeon).", "HSE06 DFPT permittivity and Born charges with their ground state (26 atoms, 12 k-points): 28 min on 32 vCPUs (AMD EPYC).", "Together these used 15 vCPU-hours."]}}